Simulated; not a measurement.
{"material": "amorphous SiO₂/largely crystalline HfO₂ with an oxide layer of 75% Lu and 25% Rb", "family": "dipole layers between amorphous silica and largely crystalline hafnia", "design": {"dopant": "Rb", "codopant": "Lu", "share": 75}, "added_cations_1e14_per_cm2": {"Lu": 5.44, "Rb": 1.81}, "method": "Learned potentials made this structure. NEP89 quenched the two films, and PET-MAD relaxed them, and then, with every mass set to 25 u, melted the middle of the stack at 5000 K, held it at 3200 K for 4.5 ps, cooled it to 1400 K in 9 ps and then to 100 K, and relaxed it. r²SCAN at 500 eV (PAW, Γ point, dipole correction) then relaxed it for up to 12 steps, towards 0.12 eV/Å. Atoms tagged 0 stayed where the potentials put them, and those tagged 2 moved as one body. The undoped stacks' and crystalline oxides' values were calculated beforehand in the DFT code, with the same PAW files. A threshold shift is the vacuum step of a blank, which is the same stack with a layer of HfO₂, less this stack's.", "check_against_measurements": "This method missed its check: for six elements, differences between mean shifts were 0.32 V off, where 0.25 was allowed and predicting no change gives 0.44. That supports a large change's direction, and not its size. The other quantities are unchecked. No measured shift was compared for Lu. No measured shift was compared for Rb.", "limits": "There is no silicon channel, gate metal or fixed charge, and the layer was put at the interface by hand. The potentials have no explicit long-range electrostatics. PET-MAD's energies favour large dipoles more than r²SCAN's do, so it probably exaggerates differences between layers. The slab's free faces can set its gap. The melt's height is fixed by an assumed volume for each oxide, which the added thickness mostly repeats.", "note": "This is one small glass. Its step scatters from glass to glass by 0.6 to 1.2 V, depending on the layer, so only the mean of many is a prediction. A state's shares are as the DFT code divides it among the atoms, and another division would give other shares.", "zero_of_the_shifts": "The blank only adds HfO₂ to HfO₂, which should shift nothing, yet its vacuum step lies 0.26 ± 0.05 V from that of the stack with no layer, for an unknown cause. So the zero of these shifts is unsure by about that much, and those from the blank were mostly more negative than the measured ones.", "threshold_shift_of_all_cells_V": {"mean": -0.663, "standard_error": 0.092, "cells": 127, "mean_from_the_stack_with_no_layer": -0.401}, "r2SCAN": {"vacuum_step_hafnia_less_silica_eV": -1.024, "slab_gap_eV": 4.546, "highest_filled_state_shares": {"Si": 0.0, "O": 0.95, "Hf": 0.04, "Lu": 0.0, "Rb": 0.0}, "lowest_empty_state_shares": {"Si": 0.01, "O": 0.45, "Hf": 0.5, "Lu": 0.02, "Rb": 0.01}, "threshold_shift_V": -0.893, "largest_force_left_eV_per_angstrom": 0.074, "dopants": {"Lu": {"effective_coordination_number": 5.04, "oxygen_bond_angstrom": 2.192, "share_of_its_oxygens_on_Si": 0.62, "share_of_its_oxygens_on_Hf": 0.52}, "Rb": {"effective_coordination_number": 5.34, "oxygen_bond_angstrom": 2.928, "share_of_its_oxygens_on_Si": 0.58, "share_of_its_oxygens_on_Hf": 0.58}}, "Si_O_Si_bridges": 40, "oxygens_on_one_Si": 17, "O_O_bonds": 0}, "structure_from_the_learned_potentials": {"cell_angstrom": [10.5, 10.5, 29.0], "elements": "Si Si O O Si O Si O O O O O Si O O O Si O O O O Si O O Si O O O O O Si O O O O O O Si O O Si O O O Si O O O O O O Si O Si O O O Si O Si Si O Si Si Si Si Si O Si O Si O O O O Hf O Hf O O Hf O O Hf Hf Hf O Hf Hf O Hf O O O O O O O O Hf Hf O O O Hf Hf O Hf O O O O O Hf O O Hf Hf O O O Hf O O O O O Hf O O O Hf Hf O O O O Hf Hf Hf O O O O Lu Lu Lu O O Lu O Lu O O Rb O O Lu O O Rb O", "tags": "111011001010100101001111001110011000111011100111001000000111101000000110222122221111121121111222212122212212221121122211112111211122212211212121111111111111111111", "positions_angstrom": [[8.928, 7.354, 14.934], [7.805, 5.26, 16.807], [9.677, 7.561, 9.917], [8.092, 8.083, 7.719], [0.317, 3.118, 9.017], [8.629, 8.817, 11.977], [3.524, 4.917, 7.744], [3.116, 3.634, 6.8], [2.81, 0.325, 10.592], [4.098, 6.416, 5.253], [5.969, 5.594, 10.237], [0.769, 2.7, 5.823], [2.43, 0.034, 12.186], [2.774, 8.664, 6.223], [2.64, 6.227, 7.386], [7.81, 1.472, 9.561], [5.498, 5.743, 5.885], [0.599, 4.636, 9.376], [1.29, 6.825, 5.297], [4.812, 10.078, 5.817], [2.105, 8.41, 9.522], [4.456, 5.292, 10.718], [2.97, 6.648, 14.978], [4.524, 8.959, 10.455], [6.309, 0.128, 6.011], [5.06, 5.32, 7.391], [5.503, 8.581, 12.856], [3.917, 6.648, 11.553], [3.453, 5.027, 9.405], [6.863, 2.955, 7.454], [2.055, 2.389, 6.78], [5.255, 2.038, 9.318], [3.434, 1.022, 12.92], [10.346, 6.828, 7.638], [1.585, 2.335, 8.338], [8.13, 5.674, 8.732], [0.841, 0.395, 12.299], [0.633, 3.539, 14.534], [6.464, 1.386, 11.88], [6.619, 6.899, 5.829], [0.037, 1.794, 11.954], [0.14, 2.279, 10.414], [8.277, 6.133, 11.396], [3.594, 10.123, 8.252], [2.75, 7.057, 5.992], [9.42, 6.976, 13.47], [7.697, 3.695, 10.81], [8.918, 1.568, 12.094], [6.418, 1.572, 5.252], [9.166, 7.465, 5.397], [7.195, 3.792, 16.514], [3.431, 10.082, 6.645], [10.021, 4.987, 5.886], [7.791, 7.989, 6.112], [2.642, 0.963, 6.282], [6.151, 4.342, 5.278], [6.517, 0.387, 7.596], [4.269, 8.252, 11.901], [0.537, 7.019, 11.786], [3.207, 9.515, 9.65], [7.716, 2.066, 11.065], [9.66, 3.036, 7.807], [7.558, 5.24, 10.261], [9.029, 7.041, 8.558], [10.364, 6.546, 6.027], [6.956, 3.012, 5.821], [6.589, 1.735, 8.481], [8.534, 3.008, 5.424], [9.867, 3.431, 6.232], [0.592, 2.868, 13.034], [9.356, 7.374, 11.737], [7.341, 9.453, 5.558], [5.852, 7.372, 23.742], [8.244, 9.121, 21.735], [3.044, 0.372, 23.69], [5.24, 3.986, 17.964], [5.523, 2.122, 21.931], [9.661, 0.368, 22.22], [5.851, 0.373, 23.743], [2.994, 9.123, 21.733], [7.751, 9.846, 16.558], [6.83, 0.226, 20.009], [1.714, 3.911, 19.885], [3.01, 2.232, 19.593], [2.674, 5.058, 16.048], [6.995, 9.121, 23.32], [1.208, 9.431, 18.357], [7.805, 1.868, 19.543], [4.41, 7.372, 22.216], [4.121, 7.361, 20.127], [2.812, 9.026, 19.551], [1.366, 1.789, 18.459], [9.696, 3.255, 15.223], [5.523, 5.621, 21.93], [2.994, 2.123, 21.733], [0.602, 0.369, 23.746], [2.994, 5.625, 21.733], [6.738, 7.288, 19.926], [8.292, 3.873, 23.694], [8.0, 5.553, 19.702], [1.747, 5.619, 23.321], [5.851, 3.873, 23.744], [0.272, 9.121, 21.933], [3.896, 8.721, 17.957], [6.996, 5.621, 23.321], [1.747, 2.12, 23.32], [0.961, 5.123, 14.448], [6.996, 2.121, 23.321], [0.602, 3.87, 23.748], [3.042, 3.872, 23.689], [9.079, 9.139, 18.042], [1.438, 5.489, 17.691], [8.244, 2.123, 21.736], [5.267, 7.405, 18.44], [9.244, 2.309, 18.026], [3.044, 7.372, 23.692], [9.659, 7.37, 22.221], [4.41, 3.873, 22.216], [4.468, 4.203, 16.078], [4.032, 5.722, 18.043], [9.39, 4.05, 20.12], [2.711, 5.619, 19.64], [0.272, 5.62, 21.934], [4.263, 2.315, 18.068], [9.089, 5.412, 17.82], [9.308, 7.249, 19.945], [0.271, 2.12, 21.936], [8.331, 2.101, 16.075], [4.243, 3.986, 20.017], [3.619, 0.348, 20.064], [0.603, 7.37, 23.745], [1.748, 9.119, 23.32], [9.659, 3.87, 22.221], [1.6, 7.283, 19.693], [8.293, 7.372, 23.695], [8.293, 0.37, 23.693], [8.011, 6.109, 15.478], [7.805, 9.021, 19.681], [4.411, 0.373, 22.218], [10.409, 0.429, 18.173], [5.522, 9.123, 21.93], [9.44, 0.436, 19.981], [8.244, 5.624, 21.736], [6.627, 5.872, 17.77], [1.208, 6.594, 9.791], [0.138, 7.456, 18.129], [7.231, 9.895, 13.042], [1.835, 3.161, 15.567], [7.212, 1.068, 17.551], [4.491, 1.979, 11.245], [10.299, 7.576, 15.775], [1.191, 7.089, 13.89], [6.606, 8.799, 17.816], [2.801, 8.923, 12.507], [3.939, 1.172, 15.661], [9.575, 0.422, 16.312], [4.366, 4.025, 11.676], [0.217, 3.785, 18.439], [6.892, 3.723, 19.306], [7.323, 0.702, 14.94], [5.622, 5.693, 13.901], [7.891, 8.617, 14.897]]}, "structure_after_r2SCAN": {"cell_angstrom": [10.5, 10.5, 29.0], "elements": "Si Si O O Si O Si O O O O O Si O O O Si O O O O Si O O Si O O O O O Si O O O O O O Si O O Si O O O Si O O O O O O Si O Si O O O Si O Si Si O Si Si Si Si Si O Si O Si O O O O Hf O Hf O O Hf O O Hf Hf Hf O Hf Hf O Hf O O O O O O O O Hf Hf O O O Hf Hf O Hf O O O O O Hf O O Hf Hf O O O Hf O O O O O Hf O O O Hf Hf O O O O Hf Hf Hf O O O O Lu Lu Lu O O Lu O Lu O O Rb O O Lu O O Rb O", "tags": "111011001010100101001111001110011000111011100111001000000111101000000110222122221111121121111222212122212212221121122211112111211122212211212121111111111111111111", "positions_angstrom": [[8.707, 7.223, 14.78], [7.47, 5.087, 16.525], [9.671, 7.564, 9.907], [8.092, 8.083, 7.719], [0.305, 3.091, 9.022], [8.589, 8.796, 11.891], [3.524, 4.917, 7.744], [3.116, 3.634, 6.8], [2.761, 0.284, 10.562], [4.098, 6.416, 5.253], [5.914, 5.557, 10.202], [0.769, 2.7, 5.823], [2.357, -0.029, 12.142], [2.774, 8.664, 6.223], [2.64, 6.227, 7.386], [7.81, 1.458, 9.544], [5.498, 5.743, 5.885], [0.568, 4.605, 9.403], [1.29, 6.825, 5.297], [4.812, 10.078, 5.817], [2.034, 8.408, 9.451], [4.411, 5.235, 10.683], [2.776, 6.612, 14.939], [4.455, 8.892, 10.413], [6.309, 0.128, 6.011], [5.06, 5.32, 7.391], [5.399, 8.443, 12.803], [3.804, 6.58, 11.482], [3.413, 4.978, 9.384], [6.863, 2.955, 7.454], [2.055, 2.389, 6.78], [5.251, 2.045, 9.31], [3.338, 0.954, 12.909], [10.346, 6.828, 7.638], [1.585, 2.335, 8.338], [8.13, 5.674, 8.732], [0.762, 0.29, 12.237], [0.288, 3.486, 14.508], [6.401, 1.353, 11.817], [6.619, 6.899, 5.829], [-0.028, 1.705, 11.93], [0.129, 2.235, 10.413], [8.216, 6.123, 11.332], [3.594, 10.123, 8.252], [2.75, 7.057, 5.992], [9.317, 6.9, 13.353], [7.647, 3.674, 10.791], [8.855, 1.521, 12.06], [6.418, 1.572, 5.252], [9.166, 7.465, 5.397], [6.827, 3.632, 16.217], [3.431, 10.082, 6.645], [10.021, 4.987, 5.886], [7.791, 7.989, 6.112], [2.642, 0.963, 6.282], [6.151, 4.342, 5.278], [6.517, 0.387, 7.596], [4.166, 8.171, 11.843], [0.49, 6.99, 11.75], [3.154, 9.482, 9.612], [7.667, 2.049, 11.041], [9.66, 3.036, 7.807], [7.51, 5.212, 10.221], [9.029, 7.041, 8.558], [10.364, 6.546, 6.027], [6.956, 3.012, 5.821], [6.589, 1.735, 8.481], [8.534, 3.008, 5.424], [9.867, 3.431, 6.232], [0.519, 2.702, 13.086], [9.302, 7.351, 11.656], [7.341, 9.453, 5.558], [5.455, 7.181, 23.464], [7.847, 8.93, 21.457], [2.647, 0.18, 23.412], [4.895, 3.763, 17.66], [5.126, 1.931, 21.653], [9.264, 0.177, 21.942], [5.454, 0.181, 23.464], [2.598, 8.932, 21.455], [7.387, 9.709, 16.337], [6.477, 0.048, 19.72], [1.364, 3.718, 19.569], [2.67, 2.043, 19.328], [2.388, 4.992, 15.938], [6.598, 8.93, 23.042], [0.856, 9.246, 18.094], [7.463, 1.691, 19.268], [4.013, 7.181, 21.937], [3.765, 7.172, 19.832], [2.46, 8.842, 19.279], [1.043, 1.548, 18.219], [9.247, 3.274, 14.936], [5.126, 5.43, 21.652], [2.597, 1.932, 21.455], [0.205, 0.177, 23.468], [2.597, 5.434, 21.455], [6.355, 7.078, 19.627], [7.895, 3.681, 23.416], [7.646, 5.331, 19.43], [1.35, 5.428, 23.042], [5.454, 3.682, 23.466], [-0.125, 8.929, 21.654], [3.521, 8.527, 17.664], [6.6, 5.43, 23.042], [1.35, 1.928, 23.042], [0.841, 5.004, 14.301], [6.599, 1.929, 23.043], [0.205, 3.678, 23.47], [2.646, 3.68, 23.41], [8.699, 8.993, 17.795], [1.078, 5.442, 17.53], [7.847, 1.932, 21.458], [4.904, 7.212, 18.138], [8.913, 2.136, 17.74], [2.647, 7.181, 23.413], [9.262, 7.178, 21.942], [4.014, 3.681, 21.938], [4.071, 3.981, 15.798], [3.66, 5.503, 17.756], [9.032, 3.847, 19.83], [2.331, 5.452, 19.38], [-0.125, 5.428, 21.656], [3.937, 2.095, 17.804], [8.731, 5.208, 17.558], [8.917, 7.074, 19.694], [-0.126, 1.929, 21.657], [8.006, 1.954, 15.809], [3.879, 3.805, 19.736], [3.275, 0.155, 19.796], [0.206, 7.178, 23.467], [1.351, 8.927, 23.041], [9.263, 3.678, 21.943], [1.244, 7.139, 19.527], [7.896, 7.181, 23.417], [7.896, 0.179, 23.415], [7.765, 5.961, 15.222], [7.409, 8.819, 19.416], [4.014, 0.182, 21.939], [10.056, 0.247, 17.925], [5.125, 8.931, 21.652], [9.083, 0.278, 19.72], [7.847, 5.432, 21.457], [6.252, 5.71, 17.421], [1.217, 6.556, 9.79], [-0.215, 7.29, 17.956], [7.082, 9.806, 12.882], [1.205, 3.135, 15.817], [6.864, 0.944, 17.288], [4.425, 1.926, 11.222], [10.05, 7.424, 15.669], [1.021, 7.04, 13.847], [6.224, 8.628, 17.54], [2.724, 8.86, 12.443], [3.125, 0.677, 15.715], [9.256, 0.276, 16.046], [4.311, 3.976, 11.647], [-0.066, 3.59, 18.058], [6.532, 3.548, 19.013], [7.018, 0.553, 14.709], [5.349, 5.536, 13.847], [7.685, 8.482, 14.71]]}, "run_times": ["melt and quench of 2 cells with the learned potential PET-MAD, 64 runs (162 atoms): 2,003 to 5,338 s each on 4 vCPUs (AMD EPYC, Intel Xeon).", "r²SCAN relaxation, 128 runs (162 atoms): 145 to 901 s each on 16 vCPUs (AMD EPYC, Intel Xeon).", "HSE06 single point, 4 runs (162 atoms): 586 to 920 s each on 16 vCPUs (AMD EPYC, Intel Xeon)."]}